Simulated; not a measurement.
{"formula": "TaNbIr2Ge2", "space_group": "Pm", "property": "relaxed structure and formation energy", "method": {"name": "r²SCAN", "program": "dft", "known_error": "On alloys and other crystals with few anions or none in our tests, it missed measured formation enthalpies by 0.05 eV per atom and volumes by 1.5% on average. Its competing phases and elements may have used any of our builds. Put on one zero, their energies agreed within 0.13 meV per atom in nine of ten, but about one magnetic run in fifty ended in another state."}, "notes": ["A learned potential took the relaxation's first steps, and DFT finished it. No distortion of lower symmetry was looked for, except any that an order of spins or orbitals brings, so the crystal may be unstable against one.", "The values with spin–orbit coupling rest on a further run, with no atom moved. All the others leave it out.", "The hull is built from a list of measured and predicted phases of these elements, in the same method. Most of those were relaxed by a learned potential and then loosely by DFT, which in a few left the potential's cell as it was.", "In our tests the cohesive energies of 22 transition metals missed by 0.4 eV per atom on average, and a compound carries its elements' errors in proportion.", "A label such as Ta1 counts that element's sites, in the structure's order.", "Our list of phases has no other structure of this formula, so none was compared.", "In an intermetallic compound, boride, carbide or silicide of a transition metal, the gap in r²SCAN can be too wide as well as too narrow."], "structure": {"cell": {"a": 8.464, "b": 4.232, "c": 12.697, "beta": 109.47}, "sites": [["Ta", "1a", 0, 0, 0], ["Ta", "1a", 0.2501, 0, 0.5], ["Ta", "1a", 0.5001, 0, 0], ["Ta", "1b", 0.125, 0.5, 0.75], ["Nb", "1a", 0.75, 0, 0.5], ["Nb", "1b", 0.3751, 0.5, 0.25], ["Nb", "1b", 0.6251, 0.5, 0.75], ["Nb", "1b", 0.8751, 0.5, 0.25], ["Ir", "1a", 0.1876, 0, 0.8751], ["Ir", "1a", 0.4371, 0, 0.3751], ["Ir", "1a", 0.6878, 0, 0.8754], ["Ir", "1a", 0.9382, 0, 0.3753], ["Ir", "1b", 0.0623, 0.5, 0.1246], ["Ir", "1b", 0.312, 0.5, 0.6249], ["Ir", "1b", 0.5623, 0.5, 0.1244], ["Ir", "1b", 0.8132, 0.5, 0.6252], ["Ge", "1a", 0.1251, 0, 0.2501], ["Ge", "1a", 0.3749, 0, 0.75], ["Ge", "1a", 0.625, 0, 0.2498], ["Ge", "1a", 0.8753, 0, 0.75], ["Ge", "1b", 0.0004, 0.5, 0.5002], ["Ge", "1b", 0.25, 0.5, 0], ["Ge", "1b", 0.4997, 0.5, 0.4999], ["Ge", "1b", 0.7501, 0.5, 0]], "relaxed_in": "r²SCAN", "before_relaxation": {"source": "a calculated one from the Open Quantum Materials Database", "space_group": "Pm", "cell": {"a": 8.517, "b": 4.258, "c": 12.773, "beta": 109.47}, "sites": [["Ta", "1a", 0, 0, 0], ["Ta", "1a", 0.25, 0, 0.4999], ["Ta", "1a", 0.5002, 0, 0], ["Ta", "1b", 0.1249, 0.5, 0.7499], ["Nb", "1a", 0.75, 0, 0.4999], ["Nb", "1b", 0.3751, 0.5, 0.2501], ["Nb", "1b", 0.6251, 0.5, 0.7499], ["Nb", "1b", 0.875, 0.5, 0.25], ["Ir", "1a", 0.1876, 0, 0.875], ["Ir", "1a", 0.4372, 0, 0.3751], ["Ir", "1a", 0.6878, 0, 0.8754], ["Ir", "1a", 0.9381, 0, 0.3752], ["Ir", "1b", 0.0624, 0.5, 0.1246], ["Ir", "1b", 0.312, 0.5, 0.6248], ["Ir", "1b", 0.5624, 0.5, 0.1245], ["Ir", "1b", 0.8131, 0.5, 0.6252], ["Ge", "1a", 0.1251, 0, 0.2501], ["Ge", "1a", 0.3751, 0, 0.75], ["Ge", "1a", 0.6251, 0, 0.25], ["Ge", "1a", 0.875, 0, 0.7499], ["Ge", "1b", 0, 0.5, 0.5], ["Ge", "1b", 0.2501, 0.5, 0.0001], ["Ge", "1b", 0.5001, 0.5, 0.4999], ["Ge", "1b", 0.7501, 0.5, 0]]}}, "values": {"formation_energy_eV_per_atom": -0.716, "energy_above_hull_meV_per_atom": 0, "cohesive_energy_eV_per_atom": 6.78, "band_gap_eV": 0.94, "gap_is_direct": false, "least_direct_gap_eV": 1.07, "density_g_per_cm3": 12.45, "volume_Å3_per_atom": 17.87, "magnetic_order": "none", "formation_energy_with_spin_orbit_eV_per_atom": -0.716, "band_gap_with_spin_orbit_eV": 0.91, "least_direct_gap_with_spin_orbit_eV": 1.04, "dimensions_of_bonding": 3, "is_polar": true, "nearest_neighbours_Å": {"Ir–Ge": 2.58, "Nb–Ir": 2.59, "Ta–Ir": 2.59}, "neighbours": {"Ta1, Ta2, Ta3 and Ta4": "4 Ir at 2.59 Å and 6 Ge at 2.99 Å", "Nb1, Nb2, Nb3 and Nb4": "4 Ir at 2.59 to 2.60 Å and 6 Ge at 2.99 Å", "Ir1": "4 Ge at 2.59 Å and 4 Ta at 2.59 Å", "Ir2, Ir4 and Ir8": "1 Ta at 2.59 Å, 4 Ge at 2.59 to 2.60 Å and 3 Nb at 2.59 Å", "Ir3, Ir5 and Ir7": "2 Ta at 2.59 Å, 4 Ge at 2.59 to 2.60 Å and 2 Nb at 2.59 to 2.60 Å", "Ir6": "4 Ge (1 at 2.58 and 3 at 2.59 Å), 3 Ta at 2.59 Å and 1 Nb at 2.60 Å", "Ge1 and Ge7": "4 Ir at 2.59 to 2.60 Å, 2 Ta at 2.99 Å and 4 Nb at 2.99 Å", "Ge2 and Ge8": "4 Ir at 2.59 to 2.60 Å, 4 Ta at 2.99 Å and 2 Nb at 2.99 Å", "Ge3": "4 Ir (2 at 2.59 and 2 at 2.60 Å), 1 Ta at 2.99 Å and 5 Nb at 2.99 Å", "Ge4 and Ge5": "4 Ir at 2.58 to 2.60 Å, 3 Ta at 2.99 Å and 3 Nb at 2.99 Å", "Ge6": "4 Ir at 2.59 Å, 5 Ta at 2.99 Å and 1 Nb at 2.99 Å"}, "lowest_mixture_of_other_formulas": [{"formula": "NbIrGe", "space_group": "F-43m", "share_of_atoms": 0.5, "formation_energy_eV_per_atom": -0.727, "structure_is_from": "Alexandria"}, {"formula": "TaIrGe", "space_group": "F-43m", "share_of_atoms": 0.5, "formation_energy_eV_per_atom": -0.703, "structure_is_from": "Alexandria"}], "energy_above_that_mixture_meV_per_atom": -1}, "notes_on_the_results": {"notes": ["The formation energy is relative to bcc Ta, bcc Nb, fcc Ir and diamond Ge.", "No moments survive from a start with parallel spins.", "The band gap is indirect, from the zone-boundary point k = (0, 0, 0.5) to the zone-boundary point k = (0, 0.5, 0.5). The least direct gap lies at the zone-boundary point k = (0, 0.5, 0.5). Here k is in the reciprocal axes of the conventional cell."]}, "run_times": {"relaxation_and_ground_state": ["The learned potential PET-MAD, first guess at the structure, which DFT may not use (24 atoms): 11 s on 4 vCPUs (AMD EPYC).", "r²SCAN single point, 3 runs (24 atoms): from 29 s (100 k-points) to 36 s (24 k-points, spin-polarised) on 16 vCPUs, summing to 1.7 min.", "r²SCAN single point (24 atoms, 30 k-points): 35 s on 4 vCPUs (AMD EPYC).", "r²SCAN relaxation (24 atoms, 48 k-points, 5 steps): 24 s on 16 vCPUs (AMD EPYC).", "r²SCAN single point with band energies, 2 runs (24 atoms, 60 k-points): 40 s (bands at 51 k-points) and 55 s (bands at 116 k-points) on 16 vCPUs (AMD EPYC).", "r²SCAN+SOC single point with band energies (24 atoms, 30 k-points, bands at 11 k-points): 62 s on 16 vCPUs (AMD EPYC).", "Together these used 78 vCPU-minutes."]}}